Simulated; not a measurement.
{"formula": "Cs3HgBr5", "space_group": "Pnma", "property": "Bader charges", "method": {"name": "r²SCAN+rVV10, with Bader's analysis of the density", "program": "our DFT code", "known_error": "In our tests on over 100 crystals, our DFT code's and VASP's mean charges of an element differed by 0.01 e in the median, and by about 0.3 e at most, in perchlorates, where our DFT code's match a calculation with all the electrons."}, "notes": ["Sites are numbered by element in the order of the structure's list, and are given only where an element's atoms differ by 0.05 e or more.", "A Bader charge is not an oxidation state: in a salt it's usually smaller, and in an alloy it also counts how the atoms share the space.", "Our own script averages the atoms' charges, and gives any maximum of the density on a bond between two like atoms of a non-metal or metalloid to those atoms.", "The values leave out spin–orbit coupling.", "The remaining notes are on the crystal's structure and ground state.", "The gap of a halide in r²SCAN+rVV10 is typically 25 to 35% too narrow, by our tests.", "With spin–orbit coupling a gap in r²SCAN+rVV10 is usually too narrow, so it needn't be nearer the real one than the gap without."], "caution": "The crystal's structure or ground state is in some doubt; see the notes after the results.", "values": {"mean_charges_e": {"Cs": 0.85, "Hg": 0.66, "Br": -0.64}, "charges_of_unlike_sites_e": {"Br1": -0.59, "Br2": -0.83, "Br3": -0.62, "Br4": -0.58}, "mean_basin_volumes_Å3": {"Cs": 39.1, "Hg": 24.3, "Br": 42.1}}, "structure": {"cell": {"a": 9.189, "b": 11.205, "c": 13.847}, "sites": [["Cs", "4c", 0.0756, 0.25, 0.0511], ["Cs", "8d", 0.0786, 0.0162, 0.3308], ["Hg", "4c", 0.1996, 0.25, 0.6113], ["Br", "4c", 0.1226, 0.25, 0.7939], ["Br", "4c", 0.321, 0.25, 0.2619], ["Br", "4c", 0.4557, 0.25, 0.9944], ["Br", "8d", 0.188, 0.545, 0.0641]], "relaxed_in": "r²SCAN+rVV10", "starting_structure": "a measured one from the Crystallography Open Database"}, "ground_state": {"method": "r²SCAN+rVV10", "program": "our DFT code", "energy_above_hull_meV_per_atom": 0, "magnetic_order": "none"}, "notes_on_the_results": {"notes": ["The remaining notes are on the crystal's structure and ground state.", "The ground state's band edges weren't searched for again with spin–orbit coupling, so its gap with that may be too wide."]}, "run_times": {"this_property": ["Our DFT code, r²SCAN+rVV10 single point with Bader charges (36 atoms, 36 k-points): 35 s on 16 vCPUs (AMD EPYC)."]}}